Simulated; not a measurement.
{"step": "cyclo[CH2CH2CH2CH2CH2]* → cyclo[CH2CH2CH2CH2CH]* + H*", "face": "NiAl(110)", "about": "Part of a network of reactions for the thermal atomic layer deposition of NiAl on itself. The slab was cut from the crystal at rev-vdW-DF2's lattice (a = 2.881 Å), and is 6.2 Å thick, with its lowest 50% of atoms held and Al and Ni outermost. In rev-vdW-DF2 it had the lowest surface energy of 8 endings of 5 low-index faces that aren't polar, each in its smallest cell, at chemical potentials midway between those of the film's equilibria with its two neighbouring solids. In rev-vdW-DF2's tests of this slab with Cl, CO and an adatom, a finer k-mesh than the energies' moved an energy of adsorption by up to 0.02 eV (1.2%), a wider cell (where the site was the same) by 0.01 eV (1.1%), and more held layers by 0.04 eV (2.9%), where the percentages are of those energies' mean size.", "method": "Plane-wave PAW DFT in our DFT code. rev-vdW-DF2 made the structures and vibrations, from starts that learned potentials proposed, and r²SCAN+rVV10, optB88-vdW and RPBE are single points on those structures. optB88-vdW is close kin to rev-vdW-DF2, so their agreement shows little, and RPBE has no dispersion, so it binds large fragments too weakly. A star marks what is adsorbed. Each fragment is alone in its cell on a clean face, where a film that grows is crowded and rough. Energies are electronic, with no zero-point energy unless they say so. The slab is Al32Ni32, with its lowest 32 atoms held, in a cell of 0.94 nm² by 25 Å, with a dipole correction. Its k-mesh is 2×2 shifted for structures and 3×3 for energies, which are extrapolated from a Gaussian smearing of 0.2 eV. Each energy had a search for lower electronic states. rev-vdW-DF2's also tested for a magnet, and the other methods have spin only where it found one. Wavenumbers are with the slab held still, so by the reduced mass the stretch of a bond to one of its atoms is too low, by up to about half where that atom is much the lighter. Reactants and products are each at their lowest found, and apart, from runs that aren't among those timed here. Free molecules and solids were relaxed in rev-vdW-DF2 too, in cells and meshes of their own, and each method has one cutoff for them and the slab. Atoms count as bonded within 1.22 times the sum of their covalent radii plus 0.1 Å, and hollows of different stacking aren't told apart.", "search": "The learned potential PET-MAD began 18 scans and 40 guesses with the bonds half made, and refined the lowest, which it also tried at 24 other places. Another learned potential climbed from 32 copies of the lowest tops. DFT tried 4 of the lowest paths, and a lower one may exist. Moves between sites and conformers are taken to be faster than the step. One calculator jumped between all these structures, which is the likely cause of any warning on its trajectory's energy.", "known_errors": ["Against 15 barriers of small molecules on Ru, Rh, Ir and NiAl, derived from measurements (three are those of functionals that match molecular beams, one of them RPBE), the mean absolute error was 0.41 eV (46% of the mean size) in rev-vdW-DF2, 0.50 (55%) in r²SCAN+rVV10, 0.35 (39%) in optB88-vdW and 0.16 (18%) in RPBE. On average rev-vdW-DF2 put the 7 from the gas 0.56 eV (77%) too low, the 5 splittings on the surface 0.29 eV (31%) too low and the 3 recombinations 0.28 eV (22%) too high. In rev-vdW-DF2, 29 differences between them of over 0.2 eV (0.87 on average) were 58% off, and 86% had the right sign. So rev-vdW-DF2 missed our pass mark (0.2 eV and 25%, with differences under 50% off and 85% right in sign). RPBE met it. Trends between faces are barely tested. No measured case had a halogen, a precursor or a large ligand, or was on Mo or a silicide.", "A random 162 steps were searched again on PET-MAD alone, about three times as hard and from another seed. In rev-vdW-DF2 its top was over 0.1 eV lower (about 14% of a typical barrier) in 24, and that much higher in 11. Only 10 of the lower ones were converged saddles that lead to the products, and those were at most 0.5 eV lower.", "As a test of the program alone, VASP made r²SCAN+rVV10 single points on the same structures for 1099 steps of smaller fragments without spin. Its barriers differed from our DFT code's by a mean 0.004 eV (0.6% of their mean size), and by at most 0.03."], "outcome": "The top is a saddle that was converged on DFT's forces, with a negative curvature along its mode. DFT relaxations from its two sides gave the structures before and after it. Those could stop at 0.05 eV/Å, so either may be a shelf and no true minimum.", "top_above_the_reactants_eV": {"rev-vdW-DF2": 1.29, "r²SCAN+rVV10": 1.24, "optB88-vdW": 1.4, "RPBE": 1.64, "range": "0.40 eV, 29% of their mean size (0.16 eV without RPBE)"}, "top_above_the_free_molecule_eV": {"rev-vdW-DF2": 0.9, "r²SCAN+rVV10": 0.83, "optB88-vdW": 0.93, "RPBE": 1.88, "range": "1.05 eV, 93% of their mean size (0.10 eV without RPBE)", "signs": "agree"}, "reaction_energy_eV": {"rev-vdW-DF2": 0.67, "r²SCAN+rVV10": 0.63, "optB88-vdW": 0.71, "RPBE": 1.05, "range": "0.42 eV, 55% of their mean size (0.08 eV without RPBE)", "signs": "agree"}, "rates": {"about": "By transition-state theory, at kT/h over the highest in free energy of the top and the two sides, with no tunnelling, diffusion or count of equivalent paths. Where two fragments meet, a constant is per site, and is to be multiplied by both coverages. The adsorbate's atoms vibrate harmonically on a rigid slab, with imaginary modes and those under 50 cm⁻¹ raised to that, which understates the entropy of what is loosely bound.", "°C": [200, 300, 400], "forward": {"rev-vdW-DF2_zero_point_change_to_the_top_eV": -0.17, "rev-vdW-DF2_prefactor_over_the_top_at_300_°C_per_s": "5.2e+11", "log10_rate_constant_per_s": {"rev-vdW-DF2": [-0.2, 1.9, 3.4], "r²SCAN+rVV10": [0.3, 2.3, 3.8], "optB88-vdW": [-1.4, 0.9, 2.6], "RPBE": [-4.0, -1.2, 0.8], "range": [4.3, 3.5, 3.0], "range_without_RPBE": [1.7, 1.4, 1.2]}}, "backward": {"rev-vdW-DF2_zero_point_change_to_the_top_eV": -0.01, "rev-vdW-DF2_prefactor_over_the_top_at_300_°C_per_s": "1.3e+13", "log10_rate_constant_per_s": {"rev-vdW-DF2": [6.5, 7.7, 8.6], "r²SCAN+rVV10": [6.5, 7.7, 8.6], "optB88-vdW": [5.7, 7.1, 8.0], "RPBE": [6.8, 8.0, 8.8], "range": [1.1, 0.9, 0.8], "range_without_RPBE": [0.8, 0.6, 0.6]}}, "from_the_gas": {"about": "Of an ideal gas that is trapped at every collision, and then either leaves or takes this step, on 15 sites a nm².", "collisions_per_site_and_s_at_10_Pa": [9600.0, 8800.0, 8100.0], "log10_chance_per_collision": {"rev-vdW-DF2": [-12.0, -10.4, -9.3], "r²SCAN+rVV10": [-11.2, -9.8, -8.8], "optB88-vdW": [-12.2, -10.6, -9.5], "RPBE": [-22.4, -19.0, -16.6], "range": [11.2, 9.2, 7.8], "range_without_RPBE": [1.0, 0.8, 0.7]}}}, "in_rev-vdW-DF2": {"apart": {"cyclo[CH2CH2CH2CH2CH2]*": "no bond to the slab", "cyclo[CH2CH2CH2CH2CH]*": "C to 1 Al", "H*": "H to 1 Al and 2 Ni"}, "along_the_path": {"before": {"eV_against_the_top_on_the_structures_mesh": -1.29, "parting_C1–H3_Å": 1.11, "bonded": "no bond to the slab"}, "top": {"eV_against_the_top_on_the_structures_mesh": 0.0, "parting_C1–H3_Å": 1.74, "bonded": "C to 1 Ni; H to 1 Ni"}, "after": {"eV_against_the_top_on_the_structures_mesh": -0.32, "parting_C1–H3_Å": 2.55, "bonded": "C to 1 Ni; H to 1 Al and 2 Ni"}}, "at_the_top": {"bonds_to_the_slab_Å": {"C1–Ni(s)": [2.24], "H3–Ni(s)": [1.55]}, "own_bonds_Å": {"C1–C4": 1.53, "C4–C7": 1.55, "C7–C10": 1.55, "C1–C13": 1.52, "C10–C13": 1.54}, "bader_charge_e": -0.27, "bader_charges_e": {"C1": -0.14, "C4": 0.02, "C7": 0.03, "C10": 0.03, "C13": 0.03}, "work_function_eV": {"clean": 4.89, "with_it": 4.22}, "d_band_centre_of_the_bonded_atoms_when_clean_eV": -1.53, "largest_move_of_a_slab_atom_Å": 0.28, "wavenumbers_cm-1": "889i 42 61 74 83 123 183 199 364 492 602 637 749 788 856 872 884 898 977 988 1038 1043 1130 1136 1168 1181 1240 1259 1262 1293 1300 1417 1428 1430 1450 1639 2881 2891 2900 2911 2916 2932 2981 2998 3023", "structure_Å": "C1 0.00 0.00 2.33; H2 0.50 0.97 2.32; H3 -0.59 -1.01 1.05; C4 0.80 -1.08 3.06; H5 1.63 -1.51 2.48; H6 1.27 -0.61 3.95; C7 -0.24 -2.14 3.52; H8 -0.01 -2.50 4.53; H9 -0.20 -3.02 2.86; C10 -1.62 -1.45 3.43; H11 -2.23 -1.92 2.63; H12 -2.20 -1.54 4.36; C13 -1.34 0.02 3.06; H14 -2.17 0.49 2.50; H15 -1.22 0.63 3.98; Ni(s) 0.03 0.06 0.10"}}, "notes": ["In RPBE the reactant lies above the free molecule at this structure, so that method's rates here mean little.", "No barrier was sought between the gas and its adsorbed state."], "run_times": ["a search for a fragment's poses with the learned potential PET-MAD (79 atoms): 535 s on 16 vCPUs (AMD EPYC).", "a search for a step's saddles with the learned potential PET-MAD (79 atoms): 637 s on 16 vCPUs (AMD EPYC).", "rev-vdW-DF2 search for a saddle and its ends in our DFT code, with the learned potential PET-MAD choosing the steps, 2 runs (79 atoms): 387 to 439 s each on 16 vCPUs (AMD EPYC).", "rev-vdW-DF2 relaxation of a slab in our DFT code (64 atoms): 23 s on 16 vCPUs (AMD EPYC).", "rev-vdW-DF2 single point on a slab in our DFT code, with a search for lower electronic states, 3 runs (64 to 79 atoms): 12 to 192 s each on 16 vCPUs (AMD EPYC).", "r²SCAN+rVV10 single point on a slab in our DFT code, with a search for lower electronic states, 2 runs (64 to 79 atoms): 68 to 78 s each on 16 vCPUs (AMD EPYC).", "optB88-vdW single point on a slab in our DFT code, with a search for lower electronic states, 2 runs (64 to 79 atoms): 25 to 38 s each on 16 vCPUs (AMD EPYC).", "RPBE single point on a slab in our DFT code, with a search for lower electronic states, 2 runs (64 to 79 atoms): 17 to 25 s each on 16 vCPUs (AMD EPYC).", "searches for saddles and their ends with a learned potential, and not DFT (79 atoms): 31 s on one shared H100.", "rev-vdW-DF2 force constants of an adsorbate by finite differences in our DFT code, 3 runs (79 atoms): 241 to 257 s each on 16 vCPUs (AMD EPYC)."]}